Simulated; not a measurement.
{"formula": "Ti7Ga3", "space_group": "C2/m", "property": "magnetic moments under pressure", "method": {"name": "r²SCAN, from cells of slightly less and more volume with the shape and atoms relaxed, at 0 K", "program": "dft", "known_error": "In our tests of r²SCAN on three strongly magnetic metals, the net moment's fall with pressure was within 12% of the measured one in two of them, but three times too small in YFe₂, and in 29 crystals whose d ln m/d ln V was 1 or more, another meta-GGA found no magnetic order in half, and typically differed by a factor of two in the rest."}, "notes": ["The remaining notes are on the crystal's structure and ground state.", "r²SCAN can give a metal moments that are too large, or that the real one lacks, and can choose the wrong order."], "caution": "The crystal's structure or ground state is in some doubt; see the notes after the results.", "values": {"log_moment_slope_with_log_volume": 2.99, "hydrostatic_bulk_modulus_GPa": 109}, "structure": {"cell": {"a": 14.693, "b": 4.034, "c": 5.683, "beta": 104.25}, "sites": [["Ti", "2a", 0, 0, 0], ["Ti", "4i", 0.2045, 0, 0.6084], ["Ti", "4i", 0.3875, 0, 0.1905], ["Ti", "4i", 0.4139, 0, 0.7014], ["Ga", "2c", 0, 0, 0.5], ["Ga", "4i", 0.1917, 0, 0.1167]], "relaxed_in": "r²SCAN", "starting_structure": "a calculated one from the Alexandria database"}, "ground_state": {"method": "r²SCAN", "program": "dft", "energy_above_hull_meV_per_atom": 57, "magnetic_order": "antiferromagnetic", "kind_of_order_is_decided_in_this_method": false}, "notes_on_the_results": {"notes": ["With 2% less and more volume (steps of 0.02 in ln V), and the shape and atoms relaxed, in the same magnetic order, the pressure changes by +2.25 and −2.11 GPa, which is a bulk modulus of 109 GPa. Each 1% of volume changes a by 0.34%, b by 0.35% and c by 0.32%, and the angles too.", "The integral of the spin density's size, which is 0.55 μB per atom, changes by −6.43% when squeezed and by +5.54% when stretched, so d ln m/d ln V is 2.99.", "The remaining notes are on the crystal's structure and ground state.", "The magnetic order is undecided, since the lowest states are too close to rank with confidence."]}, "run_times": {"this_property": ["r²SCAN relaxation in a fixed cell, 9 runs (20 atoms, 288 k-points, spin-polarised): from 79 s to 3.5 min (both of those: 2 steps) on 16 vCPUs (Intel Xeon), summing to 18 min."]}}